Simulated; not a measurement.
{"material": "amorphous Ge₂₄Si₁₀Se₄₁Te₂₅", "nominal_atomic_percent": {"Ge": 24.0, "Se": 41.0, "Si": 10.0, "Te": 25.0}, "how_its_cells_were_made": "A learned potential (a NEP) cooled 6 melts of about 100 atoms (starting temperature 1200 K) at 0.7 K/ps, under 0.3 GPa, and another, PET-MAD, annealed them. VASP, in r²SCAN+rVV10 without spin, then relaxed each glass's atoms and volume at 0 K. The melts were cooled under a load, which was chosen to bring six trial glasses near their measured densities. So fast a quench leaves more disorder than a real glass has, and the composition may really crystallise or unmix.", "cell": "Number 2 of 6. One cell's values scatter about the glass's.", "atoms_in_the_cell": {"Ge": 24, "Se": 41, "Si": 10, "Te": 25}, "structure": {"method": "A learned potential's quench, last relaxed in r²SCAN+rVV10 by our DFT code.", "cubic_cell_side_angstrom": 14.687, "positions_angstrom": {"Ge": [[11.97, 13.46, 8.59], [10.88, 11.55, 5.16], [12.61, 0.91, 5.6], [11.81, 4.7, 10.29], [10.18, 5.28, 13.7], [3.84, 9.6, 14.6], [1.14, 11.5, 13.87], [0.29, 12.95, 2.45], [3.07, 12.49, 9.01], [14.54, 6.94, 10.05], [6.46, 3.32, 8.59], [11.73, 6.42, 4.13], [1.5, 5.16, 10.53], [7.48, 1.61, 10.98], [8.34, 9.24, 11.61], [0.6, 14.3, 11.89], [13.99, 0.17, 1.02], [1.91, 6.47, 14.28], [12.89, 2.88, 2.93], [9.54, 12.78, 11.26], [6.29, 12.04, 10.11], [3.88, 7.52, 5.21], [12.42, 12.62, 13.53], [6.75, 4.83, 6.01]], "Se": [[6.29, 14.57, 4.78], [10.81, 14.57, 10.46], [5.27, 12.93, 8.19], [8.32, 1.81, 8.8], [7.67, 2.24, 2.0], [12.03, 0.08, 14.31], [2.59, 11.15, 1.14], [12.78, 6.12, 8.69], [6.95, 5.61, 8.26], [3.06, 13.01, 3.89], [11.8, 2.64, 9.09], [1.55, 11.92, 7.26], [3.87, 2.05, 2.96], [11.64, 0.89, 3.31], [2.53, 8.4, 13.02], [14.4, 6.85, 0.49], [14.22, 13.53, 4.83], [3.55, 6.17, 9.86], [5.35, 2.95, 6.54], [4.3, 8.71, 7.26], [8.8, 12.9, 2.71], [10.42, 11.44, 13.02], [14.11, 1.64, 11.8], [14.14, 14.64, 8.42], [5.48, 2.87, 10.73], [8.63, 10.63, 5.69], [10.71, 13.69, 6.62], [6.17, 8.41, 10.71], [2.74, 0.79, 6.28], [14.39, 2.52, 1.08], [5.88, 10.97, 3.22], [5.44, 13.88, 1.13], [2.62, 5.75, 6.22], [13.82, 12.44, 11.55], [5.45, 10.98, 13.46], [5.24, 2.44, 14.19], [0.77, 8.27, 8.33], [13.86, 8.48, 11.74], [10.99, 7.64, 13.92], [8.88, 3.9, 5.43], [1.31, 14.19, 14.17]], "Si": [[8.16, 10.81, 3.52], [7.38, 3.19, 14.6], [13.93, 1.93, 9.54], [1.69, 13.53, 5.66], [2.78, 7.19, 7.99], [5.12, 10.29, 11.31], [6.56, 13.15, 2.98], [5.58, 1.43, 1.53], [4.06, 0.31, 4.44], [13.06, 7.01, 13.3]], "Te": [[13.53, 11.17, 0.72], [3.54, 5.82, 1.51], [12.05, 9.68, 6.71], [9.04, 8.94, 2.08], [8.67, 11.12, 9.43], [5.29, 7.94, 1.24], [2.25, 4.33, 12.86], [2.79, 10.34, 10.42], [7.11, 13.81, 11.96], [11.22, 4.74, 2.2], [1.14, 3.34, 8.68], [2.56, 9.01, 3.52], [9.34, 5.36, 10.97], [11.59, 8.88, 3.2], [9.11, 2.18, 12.93], [10.15, 5.96, 6.2], [9.86, 7.85, 9.92], [6.13, 6.58, 4.22], [2.79, 14.58, 10.52], [14.21, 6.42, 4.93], [0.16, 9.33, 4.89], [14.22, 3.34, 5.06], [13.14, 4.6, 12.52], [12.32, 10.93, 9.15], [7.58, 5.64, 14.47]]}}, "density": {"method": "The volume that VASP's r²SCAN+rVV10 gave after the learned potential's quench.", "known_error": "It was about 4% under the measured density in 32 chalcogenide glasses and films.", "g_per_cm3": 4.43}, "thermal_conductivity": {"method": "Calculated by the harmonic theory of Allen and Feldman, in r²SCAN+rVV10 without spin, by our plane-wave PAW DFT code. That relaxed the cell's atoms again at its volume, to 0.003 eV/Å, and found its force constants by perturbation theory, at 300 eV and Γ. They were interpolated to 4×4×4 wavevectors, with the long-ranged forces of the Born charges. A mode's diffusivity sums its couplings to the others by the heat flux, and we gave that sum's delta function a Gaussian's standard deviation of 0.38 meV, which is four spacings of the lower half of the modes. The modes have Bose–Einstein statistics, and the structure is frozen at every temperature. Anharmonicity, the long free paths of sound waves, any electrons' heat and a film's interfaces are left out.", "known_error": "It usually reads low, and it failed its check on changes. For about 35 chalcogenide glasses and films at room temperature, it gave a median of about 0.75 of the measured value, and 0.6 to 1.15 for eight in ten. Most bulk selenides read about 0.7, as did Ge₂Sb₂Te₅, the best-measured film, while one laboratory's films and two Te-rich glasses mostly read high. It followed the changes among bulk Ge–Ga–Se glasses, but among like tellurides it did worse than assuming none. Other temperatures are unchecked, and many such glasses soften or crystallise below 600 K.", "at_300_k_w_per_m_k": 0.135, "along_x_y_and_z_at_300_k_w_per_m_k": [0.141, 0.136, 0.129], "by_temperature_w_per_m_k": {"100 K": 0.123, "150 K": 0.13, "200 K": 0.133, "250 K": 0.134, "300 K": 0.135, "400 K": 0.136, "500 K": 0.136, "600 K": 0.137}}, "dielectric_response": {"method": "Perturbation theory in r²SCAN+rVV10 by our DFT code, on one shifted k-point, with the ions' part from the harmonic modes at Γ. One soft mode can dominate that part in a cell.", "known_error": "These weren't checked against measurements, and defect levels in a quenched cell's gap can inflate them. In 99 chalcogenide cells the electronic constant was a median 6% above that of a method in VASP, and the static one 9%. In this cell, the program warned that the k-points may be too few for this response.", "electronic_dielectric_constant": 8.64, "static_dielectric_constant": 18.1, "mean_born_charges_e": {"Ge": 2.23, "Se": -1.45, "Si": 2.39, "Te": -0.72}}, "run_times": ["r²SCAN+rVV10 relaxation, perturbation theory with a field and Allen–Feldman sums in our DFT code (100 atoms): 1,027 s on 16 vCPUs (AMD EPYC)."]}